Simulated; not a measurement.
{"formula": "Cs3CaNp3S8", "space_group": "R-3m", "property": "Mössbauer parameters", "of": {"nucleus": "237Np"}, "method": {"name": "r²SCAN+rVV10", "program": "dft", "known_error": "In our tests its isomer shifts missed 6 measured ones by 6 mm/s on average, of a range of 92."}, "notes": ["The parameters are for atoms at rest. They are calculated with harder PAW data than usual. Velocities are for the γ ray of 59.54 keV. The coupling is eQVzz, for the ground level's tabulated quadrupole moment Q of +3886 mb (Stone, IAEA, INDC(NDS)-0833, 2021).", "The isomer shift is against NpAl₂, from the density at the nucleus by a straight line that is fitted to the measured shifts of 6 sites. So few sites, of which only one is in a metal, make the known error itself unsure. The one of Np(VI) was missed by 16 mm/s when it was left out of the fit. We haven't compared this nucleus's calculated couplings with measured ones.", "Spin–orbit coupling is left out, which can move the gradients at and beside Np. In our tests it moved some heavy elements' by next to nothing, and Bi's in Bi₂Se₃ by over half.", "The gradients are those of the magnetic state, whose order, uneven filling of the orbitals or slight distortion can give a site a gradient or an asymmetry that the structure's symmetry forbids.", "The remaining notes are on the crystal's structure and ground state.", "A partly filled 5f shell has several states in r²SCAN, and a calculation can end in one that is up to 0.1 eV per atom above the lowest, with another gap and another ranking of the magnetic orders.", "The ground state's moments on neptunium are the spins alone, without the orbital moments that spin–orbit coupling brings. The real moments on neptunium, and their order, may be quite different, or they may vanish.", "The ground state's two gaps alone don't show whether spin–orbit coupling has inverted the bands.", "r²SCAN+rVV10 can give a metal moments that are too large, or that the real one lacks, and can choose the wrong order."], "caution": "The crystal's structure or ground state is in some doubt; see the notes after the results.", "structure": {"cell": {"a": 8.162, "c": 24.197}, "sites": [["Cs", "9d", 0.5, 0, 0.5], ["Ca", "3a", 0, 0, 0], ["Np", "9e", 0.5, 0, 0], ["S", "6c", 0, 0, 0.2723], ["S", "18h", 0.1605, 0.8395, 0.6069]], "relaxed_in": "r²SCAN+rVV10", "starting_structure": "a calculated one from the Alexandria database"}, "values": {"sites": {"Np": {"isomer_shift_mm_per_s": 5, "quadrupole_coupling_mm_per_s": null}}}, "ground_state": {"method": "r²SCAN+rVV10", "program": "dft", "energy_above_hull_meV_per_atom": 15, "magnetic_order": "ferromagnetic", "kind_of_order_is_decided_in_this_method": false}, "notes_on_the_results": {"notes": ["At Np the calculation gives a quadrupole coupling eQVzz of +27.85 mm/s, from Vzz = +14.2 at 66° to its shortest bond (to S) and η = 0.20, with Vzz in 10²¹ V/m².", "No quadrupole coupling is given as a value, since the f shell may be partly filled, and this calculation can't be relied on for which of its orbitals are filled.", "No hyperfine field is given, since at Np it usually comes mostly from the 5f electrons' orbital moment, which needs spin–orbit coupling.", "The remaining notes are on the crystal's structure and ground state.", "The magnetic order is undecided, since the lowest states are too close to rank with confidence.", "The ground state's Fermi level lies about 0.2 eV above a gap of about 0.4 eV, with 1 electron between them for every 15 atoms. r²SCAN puts the filled 5f levels of neptunium too high and the empty ones too low, which can close a gap, and then makes its magnetic order unreliable."]}, "run_times": {"this_property": ["r²SCAN+rVV10 single point with electric field gradients, 2 runs (15 atoms, spin-polarised, 800 eV cutoff): 5.9 min (200 k-points) and 8.5 min (448 k-points) on 16 vCPUs (Intel Xeon)."]}}